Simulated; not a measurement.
{"material": "amorphous Lu₀.₇Hf₀.₃O₁.₂N₀.₃ on GaN", "family": "amorphous insulators on GaN and silicon carbide", "design": {"channel": "GaN", "host": "Lu", "guest": "Hf", "share": 0.3, "nitrogen": 0.2}, "what": "band alignment of amorphous Lu₀.₇Hf₀.₃O₁.₂N₀.₃ on GaN(0001)", "method": "The line-up is the mean of 10 stacks in r²SCAN, and the insulator's edges are the median of 6 vibrating cells in dielectric-dependent PBE0. All were quenched with the learned potential PET-MAD. The channel's edges are HSE06's, with spin–orbit coupling. The code is our DFT code, but for the channel's lattice and spin–orbit shift and the permittivity, which are VASP's. The interfaces are abrupt, with no interlayer. A stack has a gap if r²SCAN gives it over 0.3 eV at its one k-point. The others are averaged in, and the barriers are unsound if they are the majority. The optical permittivity is from r²SCAN in VASP.", "check_against_measurements": {"summary": "Barriers for holes were compared with 18 photoemission values from three groups, mostly of simple oxides on GaN. A change of insulator within one group's values was 0.63 eV off, against 1.03 eV for predicting no change, but among the metal oxides alone it was hardly better than predicting no change. Barriers for electrons failed the same check (1.6 eV off, no better than no change), and oxynitrides, the interface's own dipole and the other properties are unchecked.", "properties": {"barrier for holes": {"bar": "missed, with an error in a change of 0.63 eV, where 0.5 was allowed and predicting no change gives 1.03", "least_change_taken_as_resolved": "0.65 eV"}}, "failed": {"barrier for electrons": "an error in a change of 1.63 eV, against a bar of 0.50 and 1.60 for predicting no change"}}, "known_limit": "Against 12 measured cases on GaN and SiC, ten of this method's conduction edges were within about 0.8 eV, as often high as low. MgO's was about 3 eV too low, and that of an oxide of Al and Ti 1.5 eV too high. So a change in the barrier for electrons between insulators was no better than predicting none.", "caveats": ["By our own rule, a cell is partly crystallised if its cations' strongest Bragg peak is over half a perfect crystal's. Glassy ones have 0.15 to 0.4 of it, and some lie between.", "The hybrid's gaps of these glasses can miss those of real films by about 2 eV either way. Silica's is 9.9 eV against a measured 8.9 (Afanas'ev and Stesmans, 2000), and MgO's barriers on GaN are 2.3 eV for holes and 0.1 for electrons, against a measured 1.2 and 2.8 (Supardan and colleagues, 2019)."], "percent_of_stacks_with_a_gap": 100.0, "channel_gap_ev": 3.154, "values": {"electron_barrier_ev": 1.423, "hole_barrier_ev": -0.144, "insulator_gap_ev": 4.432, "density_g_cm3": 9.498, "optical_permittivity": 4.318}, "standard_errors_of_sampling": {"electron_barrier_ev": 0.07, "hole_barrier_ev": 0.063, "insulator_gap_ev": 0.071, "density_g_cm3": 0.079, "optical_permittivity": 0.034}, "partly_crystallised_but_counted_with_the_rest": {"stacks": "1 of 10", "cells_of_the_glass": "1 of 6"}, "definitions": "The barrier for holes is the channel's valence edge less the insulator's, and that for electrons is the insulator's conduction edge less the channel's. By our own rule, the glass's valence edge passes over one filled level for every 20 anions, which in oxides usually puts it 0.2 to 0.7 eV under the highest, and with nitrogen can put it further. Its conduction edge passes over up to as many empty levels that are spread over fewer than ten atoms.", "run_times": ["r²SCAN and HSE06 on the channel's crystal in our DFT code (4 atoms): 11 s on 16 vCPUs (Intel Xeon).", "melt, quench and vibrations of the glass with PET-MAD, 6 runs (100 atoms): 1,238 to 2,257 s each on 4 vCPUs (AMD EPYC, Intel Xeon).", "r²SCAN relaxation of the glass in our DFT code, 6 runs (100 atoms): 292 to 908 s each on 16 vCPUs (Intel Xeon).", "levels of the glass in our DFT code, once with HSE06 and twice with dielectric-dependent PBE0, 6 runs (100 atoms): 770 to 1,617 s each on 16 vCPUs (Intel Xeon).", "melt and quench of the insulator on the channel with PET-MAD, 10 runs (284 atoms): 658 to 1,977 s each on 16 vCPUs (AMD EPYC, Intel Xeon).", "r²SCAN relaxation of the stack in our DFT code, 10 runs (374 atoms): 599 to 1,873 s each on 16 vCPUs (Intel Xeon)."]}